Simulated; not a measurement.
{"formula": "Sr2AgIn6", "space_group": "P-3m1", "property": "relaxed structure and formation energy", "method": {"name": "r²SCAN", "program": "dft", "known_error": "On alloys and other crystals with few anions or none in our tests, it missed measured formation enthalpies by 0.05 eV per atom and volumes by 1.5% on average. Its competing phases and elements may have used any of our builds. Put on one zero, their energies agreed within 0.13 meV per atom in nine of ten, but about one magnetic run in fifty ended in another state."}, "notes": ["A learned potential took the relaxation's first steps, and DFT finished it. No distortion of lower symmetry was looked for, except any that an order of spins or orbitals brings, so the crystal may be unstable against one.", "The hull is built from a list of measured and predicted phases of these elements, in the same method. Most of those were relaxed by a learned potential and then loosely by DFT, which in a few left the potential's cell as it was.", "In our tests the cohesive energies of 22 transition metals missed by 0.4 eV per atom on average, and a compound carries its elements' errors in proportion.", "The states at the Fermi level are averaged over about 0.1 eV.", "The formation energy is relative to fcc Sr (ferromagnetic in r²SCAN, unlike the real metal; the moments lower that metal by about 8 meV per Sr atom), fcc Ag and tetragonal In.", "Our list of phases has no other structure of this formula, so none was compared."], "structure": {"cell": {"a": 6.565, "c": 6.556}, "sites": [["Sr", "2d", "1/3", "2/3", 0.1419], ["Ag", "1a", 0, 0, 0], ["In", "6i", 0.1731, 0.8269, 0.6756]], "relaxed_in": "r²SCAN", "before_relaxation": {"source": "a calculated one from the Alexandria database", "space_group": "P-3m1", "cell": {"a": 6.661, "c": 6.526}, "sites": [["Sr", "2d", "1/3", "2/3", 0.1469], ["Ag", "1a", 0, 0, 0], ["In", "6i", 0.1743, 0.8257, 0.677]]}}, "values": {"formation_energy_eV_per_atom": -0.404, "energy_above_hull_meV_per_atom": 44, "cohesive_energy_eV_per_atom": 2.72, "band_gap_eV": 0.0, "states_at_fermi_level_per_eV_per_atom": 0.44, "unenhanced_sommerfeld_coefficient_mJ_per_K2_per_mol_of_atoms": 1.03, "density_g_per_cm3": 6.6, "volume_Å3_per_atom": 27.19, "magnetic_order": "none", "dimensions_of_bonding": 3, "is_polar": false, "nearest_neighbours_Å": {"Ag–In": 2.9, "Sr–In": 3.49}, "neighbours": {"Sr": "12 In (6 at 3.49, 3 at 3.56 and 3 at 3.94 Å), 3 Ag at 3.90 Å and 3 Sr at 4.22 Å", "Ag": "6 In at 2.90 Å and 6 Sr at 3.90 Å [icosahedron]", "In": "1 Ag at 2.90 Å, 6 In (2 at 3.03, 2 at 3.16 and 2 at 3.41 Å) and 4 Sr (2 at 3.49, 1 at 3.56 and 1 at 3.94 Å)"}, "lowest_mixture_of_other_formulas": [{"formula": "SrAgIn3", "space_group": "I4mm", "share_of_atoms": 0.556, "formation_energy_eV_per_atom": -0.415, "structure_is_by_analogy": true}, {"formula": "SrIn4", "space_group": "I4/mmm", "share_of_atoms": 0.278, "formation_energy_eV_per_atom": -0.407, "structure_is_from": "the Materials Project"}, {"formula": "SrIn2", "space_group": "P6_3/mmc", "share_of_atoms": 0.167, "formation_energy_eV_per_atom": -0.621, "structure_is_from": "the Materials Project"}], "energy_above_that_mixture_meV_per_atom": 44}, "notes_on_the_results": {"notes": ["The relaxed crystal is itself among the listed phases, one from Alexandria.", "No moments survive from a start with parallel spins."]}, "run_times": {"relaxation_and_ground_state": ["The learned potential PET-MAD, first guess at the structure, which DFT may not use (9 atoms): 14 s on 4 vCPUs (Intel Xeon).", "r²SCAN single point, 4 runs (9 atoms): from 9 s (144 k-points, light settings) to 19 s (486 k-points) on 4 vCPUs (AMD EPYC), summing to 58 s.", "r²SCAN relaxation, 2 runs (9 atoms, 5 steps): 9 s (180 k-points) and 12 s (486 k-points) on 16 vCPUs (AMD EPYC).", "r²SCAN single point with band energies (9 atoms, 180 k-points, bands at 126 k-points): 11 s on 16 vCPUs (AMD EPYC).", "Together these used 13 vCPU-minutes."]}}